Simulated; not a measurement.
{"material": "amorphous SiO₂/largely crystalline HfO₂ with an oxide layer of 75% Sn and 25% Tm", "family": "dipole layers between amorphous silica and largely crystalline hafnia", "design": {"dopant": "Sn", "codopant": "Tm", "share": 25}, "added_cations_1e14_per_cm2": {"Sn": 5.44, "Tm": 1.81}, "method": "Learned potentials made this structure. NEP89 quenched the two films, and PET-MAD relaxed them, and then, with every mass set to 25 u, melted the middle of the stack at 5000 K, held it at 3200 K for 4.5 ps, cooled it to 1400 K in 9 ps and then to 100 K, and relaxed it. r²SCAN in our DFT code at 500 eV (PAW, Γ point, dipole correction) then relaxed it for up to 12 steps, towards 0.12 eV/Å. Atoms tagged 0 stayed where the potentials put them, and those tagged 2 moved as one body. The undoped stacks' and crystalline oxides' values were calculated beforehand in our DFT code, with the same PAW files. A threshold shift is the vacuum step of a blank, which is the same stack with a layer of HfO₂, less this stack's. The learned potential is poor for open 4f shells, so it melted Lu in place of Tm, and only the DFT relaxation tells the two apart. There Tm is trivalent, with its 4f electrons held in the core, so their levels are left out of the gap.", "check_against_measurements": "This method missed its check: for six elements, differences between mean shifts were 0.32 V off, where 0.25 was allowed and predicting no change gives 0.44. That supports a large change's direction, and not its size. The other quantities are unchecked. No measured shift was compared for Sn. No measured shift was compared for Tm.", "limits": "There is no silicon channel, gate metal or fixed charge, and the layer was put at the interface by hand. The potentials have no explicit long-range electrostatics. PET-MAD's energies favour large dipoles more than r²SCAN's do, so it probably exaggerates differences between layers. The slab's free faces can set its gap. The melt's height is fixed by an assumed volume for each oxide, which the added thickness mostly repeats.", "note": "This is one small glass. Its step scatters from glass to glass by 0.6 to 1.2 V, depending on the layer, so only the mean of many is a prediction. A state's shares are as our DFT code divides it among the atoms, and another division would give other shares.", "caution": "Some of these results are doubtful; see the notes after them.", "zero_of_the_shifts": "The blank only adds HfO₂ to HfO₂, which should shift nothing, yet its vacuum step lies 0.26 ± 0.05 V from that of the stack with no layer, for an unknown cause. So the zero of these shifts is unsure by about that much, and those from the blank were mostly more negative than the measured ones. This layer's mean shift is negative from the blank and positive from the stack with no layer, so the calculation doesn't show which way it moves a threshold.", "threshold_shift_of_all_cells_V": {"mean": -0.07, "standard_error": 0.075, "cells": 117, "mean_from_the_stack_with_no_layer": 0.19}, "r2SCAN": {"vacuum_step_hafnia_less_silica_eV": -1.429, "slab_gap_eV": 2.839, "highest_filled_state_shares": {"Si": 0.02, "O": 0.96, "Hf": 0.01, "Sn": 0.02, "Tm": 0.01}, "lowest_empty_state_shares": {"Si": 0.0, "O": 0.6, "Hf": 0.1, "Sn": 0.3, "Tm": 0.0}, "threshold_shift_V": -0.176, "largest_force_left_eV_per_angstrom": 0.109, "dopants": {"Sn": {"effective_coordination_number": 4.92, "oxygen_bond_angstrom": 2.019, "share_of_its_oxygens_on_Si": 0.09, "share_of_its_oxygens_on_Hf": 0.87}, "Tm": {"effective_coordination_number": 5.8, "oxygen_bond_angstrom": 2.235, "share_of_its_oxygens_on_Si": 0.5, "share_of_its_oxygens_on_Hf": 0.5}}, "Si_O_Si_bridges": 45, "oxygens_on_one_Si": 6, "O_O_bonds": 0}, "structure_from_the_learned_potentials": {"cell_angstrom": [10.5, 10.5, 30.0], "elements": "Si Si O O Si O O Si O Si Si Si O O O O Si Si O O O O Si O O O O O Si O Si O O O O O Si O Si O Si O O O O O O O O O Si O Si Si Si Si O Si O O O O O Si Si O O O O O O Si O Hf O Hf O O O O O O O O O Hf O Hf Hf O O O O O O Hf Hf O Hf Hf O O O O O O Hf Hf O Hf Hf Hf O O Hf O Hf O O Hf O Hf O O Hf Hf O Hf O O O O O O Hf O O O O Hf O Hf O O Sn Tm O O O Sn Sn O O Sn O O O Sn O O O O O Tm O Sn O", "tags": "01100001000110100010110101011010010101101011100000010111000111101101010122212111112121121221121211112112222111212221222222221211222111221122111111111111111111111111111", "positions_angstrom": [[4.136, 7.156, 6.62], [7.58, 0.553, 11.498], [7.942, 4.314, 11.362], [8.192, 3.64, 8.938], [0.783, 10.255, 6.272], [3.46, 0.611, 9.304], [5.888, 6.121, 8.838], [4.485, 6.216, 11.993], [10.328, 5.417, 8.216], [1.398, 2.364, 6.765], [1.23, 7.497, 6.191], [7.497, 5.707, 12.052], [7.975, 9.598, 10.885], [1.045, 3.868, 6.341], [3.131, 2.61, 10.746], [9.166, 0.664, 9.137], [3.33, 0.616, 7.696], [4.938, 7.411, 9.235], [5.958, 5.746, 12.511], [4.761, 0.127, 7.157], [4.624, 0.994, 14.208], [9.902, 8.169, 11.812], [5.347, 4.935, 7.816], [3.395, 0.248, 12.009], [4.253, 4.158, 8.725], [8.733, 7.076, 16.998], [7.31, 9.97, 7.372], [1.15, 6.777, 10.334], [8.703, 8.166, 10.733], [4.71, 5.647, 6.5], [7.336, 3.28, 10.28], [0.608, 2.029, 8.146], [0.932, 1.259, 5.636], [1.225, 0.617, 10.308], [3.703, 7.352, 8.178], [3.73, 4.976, 11.282], [5.804, 9.42, 7.441], [5.746, 3.476, 10.525], [9.956, 5.08, 13.498], [8.168, 1.87, 6.991], [0.032, 1.461, 9.568], [9.794, 10.191, 6.868], [6.096, 0.474, 12.098], [7.407, 1.693, 10.384], [3.829, 3.079, 16.436], [0.265, 6.257, 5.747], [1.03, 7.616, 7.82], [5.348, 8.243, 6.373], [2.071, 10.156, 7.29], [5.714, 8.797, 8.944], [7.937, 3.423, 7.364], [10.121, 2.491, 10.759], [8.584, 0.428, 7.615], [2.768, 1.02, 10.682], [4.183, 3.768, 10.305], [0.8, 7.366, 11.821], [6.418, 3.913, 7.188], [10.377, 4.962, 6.654], [2.784, 7.264, 5.763], [4.556, 7.351, 10.812], [1.796, 8.24, 12.707], [0.612, 5.965, 12.702], [0.929, 7.124, 16.942], [0.256, 6.779, 8.985], [4.804, 0.046, 12.916], [7.652, 6.999, 11.104], [2.973, 2.084, 7.067], [9.406, 7.682, 9.339], [0.846, 8.879, 5.42], [3.282, 6.306, 18.609], [8.918, 4.305, 6.409], [10.023, 2.085, 12.369], [3.528, 0.293, 24.516], [10.148, 7.291, 23.052], [6.014, 2.041, 22.752], [8.806, 5.334, 20.474], [6.012, 5.54, 22.759], [7.505, 3.633, 20.76], [2.351, 3.907, 20.187], [4.178, 9.242, 18.62], [0.233, 8.75, 14.865], [1.22, 9.732, 17.333], [0.763, 9.039, 22.76], [9.927, 1.529, 18.658], [0.761, 5.542, 22.765], [8.579, 9.106, 20.367], [10.15, 3.194, 16.494], [2.235, 2.042, 24.144], [2.583, 8.222, 17.564], [8.777, 3.79, 24.521], [8.738, 2.046, 22.556], [8.509, 5.778, 13.312], [8.938, 0.047, 16.366], [3.49, 2.048, 22.56], [4.726, 0.189, 20.834], [10.148, 3.791, 23.049], [3.257, 2.128, 20.277], [7.615, 2.536, 18.513], [10.371, 5.369, 17.024], [8.8, 2.066, 20.329], [6.013, 9.04, 22.757], [3.338, 6.491, 15.957], [9.98, 3.686, 20.976], [3.489, 9.039, 22.563], [3.526, 3.79, 24.518], [8.735, 5.54, 22.564], [2.234, 5.54, 24.149], [3.374, 9.13, 20.512], [4.814, 4.066, 20.8], [5.807, 0.075, 19.018], [2.234, 9.039, 24.147], [5.329, 1.793, 15.864], [8.777, 0.293, 24.511], [8.775, 7.291, 24.522], [7.483, 9.039, 24.145], [9.438, 7.272, 20.869], [10.151, 0.291, 23.044], [6.336, 3.79, 24.57], [3.485, 5.54, 22.562], [7.485, 2.042, 24.141], [3.525, 7.29, 24.517], [4.901, 0.291, 23.046], [6.338, 0.293, 24.57], [1.085, 3.789, 24.576], [6.924, 7.015, 17.825], [7.483, 5.539, 24.147], [0.722, 1.194, 12.858], [0.775, 0.064, 19.197], [1.088, 0.292, 24.57], [1.085, 7.293, 24.58], [6.335, 7.291, 24.573], [1.737, 4.456, 17.188], [9.935, 0.214, 20.905], [9.572, 5.011, 18.7], [4.897, 3.79, 23.045], [8.737, 9.037, 22.562], [9.706, 9.199, 18.784], [2.125, 1.643, 18.555], [0.763, 2.043, 22.757], [4.898, 7.289, 23.046], [5.634, 4.972, 17.673], [9.914, 8.875, 16.691], [7.129, 2.485, 15.727], [5.907, 7.544, 16.215], [4.576, 7.8, 14.826], [1.592, 10.249, 14.028], [1.796, 8.543, 19.486], [6.958, 8.648, 19.02], [5.775, 0.375, 17.07], [1.618, 2.477, 16.812], [3.434, 5.536, 20.478], [10.472, 5.472, 14.976], [4.316, 7.293, 20.939], [3.706, 4.962, 17.122], [4.954, 2.112, 19.097], [7.071, 5.829, 19.491], [8.647, 1.185, 12.547], [6.201, 3.816, 19.283], [2.181, 0.379, 20.664], [9.971, 3.517, 13.17], [3.752, 6.581, 13.399], [7.454, 0.398, 20.199], [1.823, 1.2, 15.449], [1.552, 7.071, 14.615], [5.058, 9.022, 13.367], [8.667, 1.907, 16.913], [2.948, 8.814, 15.46]]}, "structure_after_r2SCAN": {"cell_angstrom": [10.5, 10.5, 30.0], "elements": "Si Si O O Si O O Si O Si Si Si O O O O Si Si O O O O Si O O O O O Si O Si O O O O O Si O Si O Si O O O O O O O O O Si O Si Si Si Si O Si O O O O O Si Si O O O O O O Si O Hf O Hf O O O O O O O O O Hf O Hf Hf O O O O O O Hf Hf O Hf Hf O O O O O O Hf Hf O Hf Hf Hf O O Hf O Hf O O Hf O Hf O O Hf Hf O Hf O O O O O O Hf O O O O Hf O Hf O O Sn Tm O O O Sn Sn O O Sn O O O Sn O O O O O Tm O Sn O", "tags": "01100001000110100010110101011010010101101011100000010111000111101101010122212111112121121221121211112112222111212221222222221211222111221122111111111111111111111111111", "positions_angstrom": [[4.136, 7.156, 6.62], [7.525, 0.49, 11.454], [7.914, 4.273, 11.362], [8.192, 3.64, 8.938], [0.783, 10.255, 6.272], [3.46, 0.611, 9.304], [5.888, 6.121, 8.838], [4.447, 6.193, 11.986], [10.328, 5.417, 8.216], [1.398, 2.364, 6.765], [1.23, 7.497, 6.191], [7.455, 5.659, 12.053], [7.95, 9.55, 10.825], [1.045, 3.868, 6.341], [3.123, 2.587, 10.756], [9.166, 0.664, 9.137], [3.33, 0.616, 7.696], [4.938, 7.411, 9.235], [5.917, 5.713, 12.504], [4.761, 0.127, 7.157], [4.596, 0.932, 14.196], [9.867, 8.127, 11.81], [5.347, 4.935, 7.816], [3.377, 0.192, 11.988], [4.253, 4.158, 8.725], [8.602, 6.776, 17.005], [7.31, 9.97, 7.372], [1.127, 6.746, 10.346], [8.68, 8.121, 10.716], [4.71, 5.647, 6.5], [7.313, 3.249, 10.267], [0.608, 2.029, 8.146], [0.932, 1.259, 5.636], [1.222, 0.589, 10.301], [3.703, 7.352, 8.178], [3.697, 4.961, 11.261], [5.804, 9.42, 7.441], [5.727, 3.461, 10.526], [9.87, 4.973, 13.501], [8.168, 1.87, 6.991], [0.038, 1.443, 9.564], [9.794, 10.191, 6.868], [6.064, 0.333, 12.087], [7.339, 1.653, 10.358], [3.721, 2.852, 16.517], [0.265, 6.257, 5.747], [1.03, 7.616, 7.82], [5.348, 8.243, 6.373], [2.071, 10.156, 7.29], [5.714, 8.797, 8.944], [7.937, 3.423, 7.364], [10.115, 2.453, 10.766], [8.584, 0.428, 7.615], [2.762, 0.995, 10.683], [4.165, 3.751, 10.299], [0.741, 7.286, 11.84], [6.418, 3.913, 7.188], [10.377, 4.962, 6.654], [2.784, 7.264, 5.763], [4.544, 7.338, 10.812], [1.736, 8.126, 12.754], [0.506, 5.876, 12.695], [0.809, 6.885, 16.944], [0.256, 6.779, 8.985], [4.758, -0.039, 12.919], [7.645, 6.944, 11.104], [2.973, 2.084, 7.067], [9.396, 7.661, 9.326], [0.846, 8.879, 5.42], [3.118, 6.023, 18.656], [8.918, 4.305, 6.409], [9.979, 1.999, 12.359], [3.302, -0.03, 24.57], [9.921, 6.968, 23.107], [5.788, 1.719, 22.807], [8.673, 5.03, 20.516], [5.785, 5.218, 22.814], [7.316, 3.339, 20.816], [2.15, 3.59, 20.249], [4.028, 8.936, 18.67], [0.133, 8.551, 14.906], [1.064, 9.483, 17.379], [0.536, 8.716, 22.814], [9.752, 1.236, 18.72], [0.534, 5.219, 22.82], [8.414, 8.794, 20.398], [10.026, 2.956, 16.569], [2.009, 1.719, 24.199], [2.44, 7.977, 17.604], [8.55, 3.467, 24.575], [8.511, 1.724, 22.611], [8.432, 5.701, 13.346], [8.806, -0.203, 16.411], [3.264, 1.726, 22.615], [4.554, -0.122, 20.884], [9.921, 3.468, 23.104], [3.096, 1.826, 20.321], [7.486, 2.308, 18.565], [10.234, 5.147, 17.05], [8.598, 1.76, 20.388], [5.786, 8.717, 22.811], [3.259, 6.29, 15.975], [9.79, 3.358, 21.029], [3.262, 8.716, 22.618], [3.299, 3.468, 24.573], [8.508, 5.217, 22.618], [2.007, 5.217, 24.203], [3.197, 8.831, 20.567], [4.613, 3.776, 20.825], [5.638, -0.238, 19.052], [2.007, 8.717, 24.202], [5.236, 1.595, 15.927], [8.55, -0.029, 24.565], [8.548, 6.968, 24.577], [7.256, 8.717, 24.199], [9.27, 6.971, 20.938], [9.924, -0.031, 23.098], [6.109, 3.467, 24.624], [3.259, 5.217, 22.617], [7.258, 1.719, 24.195], [3.299, 6.967, 24.572], [4.674, -0.031, 23.1], [6.111, -0.03, 24.625], [0.859, 3.467, 24.631], [6.793, 6.723, 17.836], [7.256, 5.217, 24.202], [0.657, 1.094, 12.881], [0.603, -0.221, 19.248], [0.861, -0.031, 24.625], [0.858, 6.97, 24.634], [6.108, 6.969, 24.627], [1.618, 4.238, 17.17], [9.747, -0.103, 20.955], [9.58, 4.815, 18.794], [4.67, 3.468, 23.099], [8.51, 8.714, 22.616], [9.544, 8.896, 18.819], [1.967, 1.373, 18.608], [0.536, 1.72, 22.811], [4.671, 6.966, 23.101], [5.496, 4.736, 17.707], [9.779, 8.617, 16.714], [7.033, 2.289, 15.812], [5.807, 7.357, 16.245], [4.483, 7.679, 14.867], [1.477, 10.079, 14.05], [1.638, 8.255, 19.516], [6.8, 8.334, 19.057], [5.63, 0.139, 17.111], [1.503, 2.258, 16.885], [3.212, 5.226, 20.523], [10.412, 5.283, 14.983], [4.104, 6.972, 20.99], [3.575, 4.752, 17.134], [4.816, 1.816, 19.165], [6.981, 5.518, 19.484], [8.594, 1.114, 12.501], [6.034, 3.544, 19.323], [2.015, 0.077, 20.709], [9.881, 3.418, 13.164], [3.702, 6.504, 13.4], [7.278, 0.09, 20.224], [1.706, 1.018, 15.491], [1.479, 6.876, 14.638], [4.944, 8.947, 13.437], [8.549, 1.658, 16.981], [2.84, 8.638, 15.516]]}, "notes_on_the_results": {"known_limit": "Where our DFT code holds a lanthanide's 4f shell in the core, it uses pslibrary's PAW files with an added f projector. That projector was set by agreement with VASP, so a repeat in VASP isn't wholly independent. "}, "run_times": ["melt and quench of 2 cells with the learned potential PET-MAD, 64 runs (167 atoms): 2,134 to 5,450 s each on 4 vCPUs (AMD EPYC, Intel Xeon).", "r²SCAN relaxation in our DFT code, 127 runs (167 atoms): 148 to 1,973 s each on 16 vCPUs (AMD EPYC, Intel Xeon).", "HSE06 single point in our DFT code, 4 runs (167 atoms): 492 to 807 s each on 16 vCPUs (AMD EPYC)."]}